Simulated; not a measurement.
{"formula": "Pu4Cl5F4", "space_group": "I4/m", "property": "magnetic ground state among collinear orders", "method": {"name": "r²SCAN+U (U = 1 eV on Pu)", "program": "dft", "known_error": "Our tests don't give its error for the magnetic order of a compound of Np or Pu, and it can choose the wrong order, or give one to a crystal that really has none."}, "notes": ["The moments are spins alone, and a site's is that within a sphere whose radius is about 0.4 of its atom's shortest bond.", "The values with spin–orbit coupling rest on a further run, with no atom moved and the spins started along c. All the others leave it out. A small change in an actinide's spin doesn't show that the coupling matters little.", "The polarisation is averaged over about 0.1 eV.", "The moments on plutonium are the spins alone, without the orbital moment, which opposes the spin and is usually as large or larger. The real moments on plutonium, and their order, may be quite different, and in many such metals they vanish. With five 5f electrons plutonium's real moment is about 1 μB at most, and with six it is zero, so a larger spin here doesn't mean a larger real moment."], "caution": "Some of these results are doubtful; see the notes after them.", "structure": {"cell": {"a": 11.175, "c": 4.141}, "sites": [["Pu", "8h", 0.0483, 0.2706, 0], ["Cl", "2a", 0, 0, 0], ["Cl", "8h", 0.2948, 0.366, 0], ["F", "8h", 0.1123, 0.5806, 0]], "relaxed_in": "r²SCAN+U (U = 1 eV on Pu)", "starting_structure": "a calculated one from the Alexandria database"}, "values": {"magnetic_order": "ferromagnetic", "kind_of_order_is_decided_in_this_method": false, "net_moment_μB_per_formula_unit": 23.0, "magnetisation_T": 1.04, "site_moments_μB": {"Pu": 5.01}, "spin_polarisation_at_fermi_level_percent": 100, "whole_band_gap_of_the_insulating_spin_eV": 5.76, "with_spin_orbit": {"sizes_of_spin_moments_μB": {"Pu": 4.84}, "net_spin_moment_μB_per_formula_unit": 22.45}, "without_it_on_the_same_k_points": {"sizes_of_spin_moments_μB": {"Pu": 5.01}, "net_spin_moment_μB_per_formula_unit": 23.0}, "list_of_orders": [{"order": "parallel spins", "energy_meV_per_magnetic_atom": 0}, {"order": "spins opposed in none of the Pu–Pu pairs at 4.14 Å, half at 4.24 Å, none at 6.00 Å and none at 6.14 Å", "energy_meV_per_magnetic_atom": 2.9}, {"order": "spins opposed in none of the Pu–Pu pairs at 4.14 Å, half at 4.24 Å, half at 6.00 Å and all at 6.14 Å", "energy_meV_per_magnetic_atom": 3.2}, {"order": "spins opposed in none of the Pu–Pu pairs at 4.14 Å, half at 4.24 Å, half at 6.00 Å and half at 6.14 Å", "energy_meV_per_magnetic_atom": 4.9}]}, "ground_state": {"method": "r²SCAN+U", "program": "dft", "energy_above_hull_meV_per_atom": 0}, "notes_on_the_results": {"notes": ["By their coarse meshes of k-points, the list's energies can be several meV off.", "The lowest calculated mixture of competing phases rests on the fitted energy of Pu, with which that metal's compounds can be off by 1 eV for each of its atoms. Alloys and other metal-rich compounds of Pu are left out in r²SCAN+U, and one of them might lower the mixture.", "The magnetic order is undecided, since the lowest states are too close to rank with confidence. One of them has opposed spins and no net moment, and the values are for another. The pairs that Cl bridges at over 140° are Pu–Cl–Pu at 6.00 Å (159°) and 6.14 Å (180°).", "This is the lowest state found from 11 collinear starts. The list's distances and energies, per Pu, are from rougher runs with fewer k-points, on the structure relaxed from parallel spins. With the full k-points, and relaxed only where that promised a gain, the best other state lies 2.8 meV per Pu higher. The list leaves out further states, from +5.4 up.", "The electrons with a U may settle in several states, and this is the lowest that a search found in this cell.", "It is a half-metal, with its gap in the minority spin.", "The crystal comes out as a metal with its U, which suits insulators: a U favours moments, and an order of charges or orbitals that would open a gap can be missed."]}}